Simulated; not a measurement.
{"formula": "RbBO2", "space_group": "R-3c", "property": "relaxed structure and ground state", "method": {"name": "r²SCAN", "program": "dft", "in_general": "The crystal is relaxed with density functional theory in a plane-wave PAW code, using r²SCAN, a meta-GGA functional, with spin. DFT starts from a learned potential's guess (PET-MAD or PET-OMat) where that lies near the starting structure, and from the starting structure too where the guess goes far. A few collinear magnetic orders are tried wherever a moment survives, and the relaxation keeps the starting symmetry unless such an order lowers it. All this is at 0 K, for perfectly ordered crystals, without zero-point energy, spin–orbit coupling, a Hubbard U or long-range dispersion forces."}, "structure": {"cell": {"a": 13.178, "c": 7.719}, "sites": [["Rb", "18e", 0.4388, 0, 0.25], ["B", "18e", 0.1097, 0, 0.25], ["O", "18e", 0.2096, 0, 0.25], ["O", "18e", 0.8952, 0, 0.25]], "relaxed_in": "r²SCAN", "starting_structure": "a measured one from the Crystallography Open Database", "before_relaxation": {"space_group": "R-3c", "cell": {"a": 13.157, "c": 7.743}, "sites": [["Rb", "18e", 0.4382, 0, 0.25], ["B", "18e", 0.1092, 0, 0.25], ["O", "18e", 0.2091, 0, 0.25], ["O", "18e", 0.8954, 0, 0.25]]}}, "values": {"volume_Å3_per_atom": 16.12, "density_g_per_cm3": 3.3, "formation_energy_eV_per_atom": -2.44, "cohesive_energy_eV_per_atom": 5.6, "band_gap_eV": 4.56, "least_direct_gap_eV": 4.56, "magnetic_order": "none"}, "measured": ["Measured at an unlisted temperature: a = 13.157 Å and c = 7.743 Å (Schmid and Schnick, Acta Crystallographica C, 2004; COD 2014187). The relaxed volume is the same. In the measured cell, the relaxed fractional coordinates put every atom within 0.01 Å of its measured place."], "notes_on_the_results": {"notes": ["Relaxed RbBO₂: space group R-3c, 24 atoms in the primitive cell, 16.12 Å³ per atom, 3.30 g/cm³", "Neighbours: Rb has 7 O at 2.90 to 3.02 Å. B has 3 O (1 at 1.32 and 2 at 1.41 Å). O1 has 1 B at 1.32 Å and 5 Rb (2 at 2.90, 2 at 2.99 and 1 at 3.02 Å). O2 has 2 B at 1.41 Å (125° apart) and 2 Rb at 2.91 Å. The shortest Rb–B distance is 3.24 Å and Rb–Rb 3.52 Å.", "Formation energy: −2.440 eV per atom, from bcc Rb (space group Im-3m), α-rhombohedral B (space group R-3m) and O₂ molecules.", "Cohesive energy: 5.60 eV per atom, from free atoms. The elements' own are Rb 0.75, B 6.19, O 2.84.", "Magnetism: no moments survive from a start with parallel spins.", "Band gap (r²SCAN): 4.56 eV, direct, at Γ."]}, "run_times": {"this_calculation": ["The learned potential PET-MAD, first guess at the structure, which DFT may not use (24 atoms): 9 s on 4 vCPUs (AMD EPYC).", "r²SCAN single point, 2 runs (24 atoms): 15 s (5×5×5 k-mesh) and 16 s (3×3×3 k-mesh, spin-polarised) on 4 vCPUs (AMD EPYC).", "r²SCAN relaxation (24 atoms, 3×3×3 k-mesh, 5 steps): 7 s on 16 vCPUs (AMD EPYC).", "r²SCAN single point with band energies (24 atoms, 3×3×3 k-mesh, bands at 44 k-points): 8 s on 16 vCPUs (AMD EPYC).", "r²SCAN single point with band energies (24 atoms, 3×3×3 k-mesh, bands at 3 k-points): 9 s on 4 vCPUs (AMD EPYC).", "Together these used 7.3 vCPU-minutes."]}}